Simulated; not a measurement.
{"formula": "Na6Pb3P4S16", "space_group": "R3m", "property": "piezoelectric response", "method": {"name": "r²SCAN, from the Berry phases and stresses of strained cells, the Born charges and the vibrations at Γ, at 0 K", "program": "dft", "known_error": "In our tests of r²SCAN on three crystals like wurtzite, d₃₃ was 2 to 20% from the measured one, and a soft crystal's coefficients, or those whose electrons' and atoms' parts largely cancel, can be much further off."}, "notes": ["The coefficients are the independent ones of one domain, in Voigt's notation, with x along a and y in the plane of a and b. e is for a held strain, and d for a free crystal. Both change sign in the inverted crystal.", "The values leave out spin–orbit coupling.", "The remaining notes are on the crystal's structure and ground state.", "The gap in r²SCAN is typically 20 to 30% too narrow, by our tests.", "With spin–orbit coupling a gap in r²SCAN is usually too narrow, so it needn't be nearer the real one than the gap without."], "values": {"largest_longitudinal_e_C_per_m2": 0.42, "largest_longitudinal_d_pC_per_N": 9.3, "largest_shear_d_pC_per_N": 15.6, "size_of_hydrostatic_d_pC_per_N": 15.4, "largest_longitudinal_g_mV_m_per_N": 75.0, "largest_thickness_coupling_k2_percent": 4.3, "largest_shear_thickness_coupling_k2_percent": 2.5, "largest_clamped_film_e31f_C_per_m2": 0.32, "largest_harvesting_figure_GPa": 0.82, "e_C_per_m2": {"e15": 0.1, "e22": 0.22, "e31": 0.36, "e33": 0.41}, "d_pC_per_N": {"d15": 5.3, "d22": 7.3, "d31": 4.1, "d33": 7.2}, "elastic_constants_GPa": {"C11": 46.4, "C12": 17.6, "C13": 13.7, "C33": 41.3, "C44": 13.5, "C14": -2.0}}, "structure": {"cell": {"a": 19.495, "c": 6.202}, "sites": [["Na", "18c", 0.0207, 0.2365, 0], ["Pb", "9b", 0.2448, 0.7552, 0.1314], ["P", "3a", 0, 0, 0.7834], ["P", "9b", 0.1581, 0.8419, 0.4397], ["S", "3a", 0, 0, 0.4536], ["S", "9b", 0.0991, 0.9009, 0.3648], ["S", "9b", 0.169, 0.831, 0.7642], ["S", "9b", 0.2755, 0.7245, 0.5563], ["S", "18c", 0.0973, 0.3661, 0.3007]], "relaxed_in": "r²SCAN", "starting_structure": "a measured one from the Crystallography Open Database"}, "ground_state": {"method": "r²SCAN", "program": "dft", "energy_above_hull_meV_per_atom": 0, "magnetic_order": "none"}, "notes_on_the_results": {"notes": ["The longitudinal e is largest in size along (x, y, z) = (0.00, 0.70, 0.71), at +0.42 C/m². Of that, +0.02 comes from the electrons with the atoms held, and +0.40 from the atoms' shifts.", "A plate's most nearly longitudinal thickness vibration has a coupling k² of up to 4.3%, with the plate's normal along c. Along it, the static permittivity with the cell held is 10.2, and the stiffness against stretching is 41 GPa. A shear thickness vibration's k² is up to 2.5%, with the normal along a. Its motion is along (x, y, z) = (0.00, 0.80, −0.61), with an e of 0.24 C/m² in size and a stiffness at zero field of 16.0 GPa. The static permittivity along that normal is 15.4.", "In a film that its substrate holds in the plane, the transverse coefficient e₃₁,f, which is the charge on its faces for a stretch in the plane, is up to 0.32 C/m² in size, with the film's normal along (x, y, z) = (0.00, −0.89, 0.45). With that normal, e₃₁,f is +0.32 C/m² for a stretch along (x, y, z) = (1.00, 0.00, 0.00), against +0.04 for one across that. Of the +0.32, +0.29 comes from the electrons with the atoms held, and +0.03 from the atoms' shifts. The harvesting figure e₃₁,f²/ε is up to 0.82 GPa, with the normal along (x, y, z) = (0.00, −0.77, 0.64), where e₃₁,f is 0.31 C/m² in size and the film's relative permittivity is 13.5.", "In size, the largest longitudinal d is 9.3 pC/N, along (x, y, z) = (0.00, 0.91, 0.41). The largest voltage coefficient g of a plate with electrodes on its faces, which is d over the free crystal's permittivity, both along its normal, is 75.0 mV m/N, along c. The largest shear coefficient of any cut is 15.6 pC/N in size, with the field along a, and the shear in a plane that contains the field. The hydrostatic coefficient, which is the polarisation that an equal pressure on all sides gives, is 15.4 pC/N in size. For a field along the polar axis, in whichever sense gives the larger result, the least of the three principal strain coefficients is 4.1 pC/N, so the crystal swells in every direction."]}, "run_times": {"this_property": ["r²SCAN DFPT Γ-point phonons, permittivity and Born charges with their ground state (29 atoms, 28 k-points, further k-points of its own for the field's response): 16 min on 4 vCPUs (Intel Xeon Platinum 8488C).", "r²SCAN single point with Berry-phase polarisation, 5 runs (29 atoms, 4×4×4 k-mesh): 20 to 36 s each on 16 vCPUs, summing to 2.2 min.", "Together these used 97 vCPU-minutes."]}}